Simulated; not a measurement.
{"formula": "BaMnSb2", "space_group": "I4/mmm", "property": "orbital make-up of the electronic states", "method": {"name": "r²SCAN+rVV10, with Löwdin's projections of the states", "program": "our DFT code", "known_error": "In our tests on 61 crystals, our DFT code and VASP agreed within 0.05 eV on a centre and 1 point on a share nine times in ten, but another choice of orbitals often changes a share by 10 to 60% of itself, and typically moves a centre by 0.1 eV, or by 0.3 for an early metal's d and 0.7 for a metal's p."}, "notes": ["Our DFT code projects the states on free atoms' orbitals, made orthogonal by Löwdin's method, and our own script averages over energy, so counts and shares are approximate.", "A shell's centre is the mean energy of the middle 80% of its filled states, over all its element's atoms, and its marks are the means around their 10% and 90% points. Its count includes its share of the bonds, so a formally empty shell has one too.", "Energies are from the Fermi level, and states are counted down to −12 eV, or −17 for Ba 5p, Sb 5s and Sb 5p. A shell may have gaps between its marks, so its centre is a mean and needn't be a level. Weight in a distant band can pull a mark far out, and the centre too.", "Densities of states are of both spins, and are converged to about 5%, except beside narrow peaks and in dips. Those at the Fermi level are averaged over about 0.1 eV, so beside a steep edge they take in its tail.", "The rest of the states lies in shells that aren't named, such as most elements' outer s, or in no orbital, as between the atoms. Most metals' empty p shells aren't projected on, so their neighbours' counts and shares take in part of that weight.", "The empty d shell of Ba is projected on for the shares, and not for the counts.", "The d shell of Ba is wide enough to take in part of the neighbours' states, so its weight at the Fermi level can be too high.", "These states are calculated without spin–orbit coupling, which would split Ba 5p and Sb 5p.", "The remaining notes are on the crystal's structure and ground state.", "r²SCAN+rVV10 can give a metal moments that are too large, or that the real one lacks, and can choose the wrong order."], "caution": "The crystal's structure or ground state is in some doubt; see the notes after the results.", "structure": {"cell": {"a": 4.45, "c": 24.524}, "sites": [["Ba", "4e", 0, 0, 0.1131], ["Mn", "4d", 0, 0.5, 0.25], ["Sb", "4c", 0, 0.5, 0], ["Sb", "4e", 0, 0, 0.3163]], "relaxed_in": "r²SCAN+rVV10", "starting_structure": "a calculated one from the Materials Project"}, "values": {"filled_shells": {"Ba 5p": {"electrons_per_atom": 6.0, "centre_eV": -13.65, "lower_mark_eV": -13.8, "upper_mark_eV": -13.1}, "Mn 3d": {"electrons_per_atom": 5.5, "centre_eV": -3.64, "lower_mark_eV": -4.4, "upper_mark_eV": -1.7}, "Sb 5s": {"electrons_per_atom": 1.8, "centre_eV": -9.12, "lower_mark_eV": -10.3, "upper_mark_eV": -5.4}, "Sb 5p": {"electrons_per_atom": 4.2, "centre_eV": -2.35, "lower_mark_eV": -5.1, "upper_mark_eV": -0.8}}, "states_at_the_fermi_level_per_eV_per_atom": 0.12, "mean_states_per_eV_per_atom_in_ranges_from_the_fermi_level": {"−1.5 to 0 eV": 0.57, "−0.3 to 0 eV": 0.24, "0 to 0.3 eV": 0.052, "0 to 1.5 eV": 0.5}, "shares_at_the_fermi_level_percent": {"Sb 5p": 63, "Ba 5d": 29, "Sb 5s": 4, "Mn 3d": 2, "the rest": 2}, "states_at_the_fermi_level_per_eV_per_atom_of_its_element": {"Ba 5d": 0.14, "Mn 3d": 0.011, "Sb 5s": 0.01, "Sb 5p": 0.16}}, "ground_state": {"method": "r²SCAN+rVV10", "program": "our DFT code", "energy_above_hull_meV_per_atom": 0, "magnetic_order": "antiferromagnetic"}, "notes_on_the_results": {"notes": ["Within 1.5 eV of the Fermi level the density of states, per eV and atom and averaged over about 0.1 eV, is highest (1.42) at the upper end of that range. Within 1.5 eV of the Fermi level it is lowest (0.046) at +0.10 eV.", "The remaining notes are on the crystal's structure and ground state.", "The ground state's bands, in r²SCAN+rVV10, touch or overlap only slightly, and that functional can close a real gap.", "Spin–orbit coupling takes the ground state's density of states at the Fermi level from 0.12 to 0.10 per eV per atom."]}, "run_times": {"this_property": ["Our DFT code, r²SCAN+rVV10 single point with density of states, 2 runs (16 atoms, 192 k-points, 675-point k-mesh for the density of states, spin-polarised): 50 to 54 s each on 16 vCPUs (AMD EPYC).", "Of these, the runs added for the analysis of the shells used 13 vCPU-minutes.", "Of these, the runs added for the analysis of the Fermi level used 14 vCPU-minutes."]}}